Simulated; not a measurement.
{"formula": "FeRuO4", "space_group": "I4_1md", "property": "altermagnetism and spin splitting", "method": {"name": "r²SCAN+U (U = 2.5 eV on Fe)", "program": "dft", "known_error": "Its classing of a given order agreed with a second analysis for all 137 antiferromagnets in our tests, and r²SCAN overstated the largest splitting by 40% in the one metal that we set against photoemission (Yang et al., arXiv:2405.12575)."}, "notes": ["These values belong to the calculated collinear order, which may well not be the real one, and another order would have others.", "The remaining notes are on the crystal's structure and ground state.", "r²SCAN+U can choose the wrong magnetic order, or give one to a crystal that really has none."], "caution": "The crystal's structure or ground state is in some doubt; see the notes after the results.", "structure": {"cell": {"a": 6.468, "c": 6.033}, "sites": [["Fe", "4a", 0, 0, 0], ["Ru", "4a", 0, 0, 0.4877], ["O", "8b", 0, 0.1981, 0.2525], ["O", "8b", 0, 0.1974, 0.7339]], "relaxed_in": "r²SCAN+U (U = 2.5 eV on Fe)", "starting_structure": "a calculated one from the Alexandria database"}, "values": {"is_altermagnet": true, "largest_spin_moment_within_a_sphere_μB": 3.89, "wave_type": "d", "mean_splitting_in_the_top_1_eV_of_filled_states_eV": 0.14, "mean_splitting_in_the_bottom_1_eV_of_empty_states_eV": 0.06, "largest_splitting_in_those_filled_states_eV": 0.637, "is_clearly_below_other_sorts_of_order": null, "best_other_order_less_best_altermagnet_meV_per_magnetic_atom": 38}, "ground_state": {"method": "r²SCAN+U", "program": "dft", "energy_above_hull_meV_per_atom": 0, "magnetic_order": "antiferromagnetic"}, "notes_on_the_results": {"notes": ["In the calculated order, spins are parallel out to 3.09 Å, and opposed in all of the Fe–Ru pairs at 3.54 Å and in all of the Fe–Fe pairs at 3.57 Å. The real crystal's pattern can be another.", "It is an altermagnet, of d-wave type. No translation or inversion takes one spin's atoms to the other's, but a fourfold screw rotation does. So the two spins' bands are split, with a sign that changes across two surfaces through Γ. Of the orders that were searched, the best that isn't an altermagnet lies 38 meV per Fe or Ru atom higher. That compares the best order of each sort on the structure and k-points of the search's rougher runs, and so leaves out what each gains by relaxing. An order that alternates from cell to cell is no altermagnet. For each of the 3 distinct ways to double the cell, the one that is most like this order was also run, with no atom moved from this order's own relaxed structure. The lowest of those, which alternates across the (101) planes, lies 57 meV per Fe or Ru atom higher. The energy that is given for the best other order counts the lowest of the doubled cells too.", "The splittings leave out spin–orbit coupling, and are between each band and the same band of the other spin at its k-point. A mean splitting is over a mesh of 1,009 k-points that is skewed to keep off the planes where symmetry allows no splitting. The largest splitting found in the top 1 eV of the filled states is 0.64 eV, between −1.56 and −0.93 eV from the valence top, at a point near k = (0.39, 0, 0.29). Bands are paired in order of energy, which understates a splitting where they cross. Here k is in the reciprocal axes of the conventional cell.", "The remaining notes are on the crystal's structure and ground state.", "The crystal has moments on Ru, which has no U, and in our tests on such compounds the gap in r²SCAN+U was typically a third of HSE06's.", "The ground state leaves out spin–orbit coupling, which is strong on Ru, and can change or remove the moments, and with them the order and any gap."]}, "run_times": {"this_property": ["r²SCAN+U single point with band energies (12 atoms, 7×7×7 k-mesh, bands at 504 k-points, spin-polarised): 46 s on 16 vCPUs (AMD EPYC).", "r²SCAN+U single point (12 atoms, 6×6×6 k-mesh, spin-polarised): 24 s on 4 vCPUs (AMD EPYC).", "r²SCAN+U single point, 3 runs (24 atoms, 108 k-points, spin-polarised): 15 to 19 s each on 16 vCPUs (AMD EPYC), summing to 49 s.", "Together these used 27 vCPU-minutes."]}}